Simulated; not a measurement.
{"formula": "TaV6Mo2", "space_group": "C2/m", "property": "magnetic ground state among collinear orders", "method": {"name": "r²SCAN", "program": "dft", "known_error": "On metals of V to Ni other than oxides and halides in our tests, it told rightly whether a magnet has a net moment or is an antiferromagnet in 82 of 96, made strong magnets' net moments 14% too large on average, and gave moments to 13 of 22 that have no magnetic order. Its competing phases and elements may have used any of our builds. Put on one zero, their energies agreed within 0.13 meV per atom in nine of ten, but about one magnetic run in fifty ended in another state."}, "notes": ["The moments are spins alone, and a site's is that within a sphere whose radius is about 0.4 of its atom's shortest bond.", "A label such as V1 counts that element's sites, in the structure's order.", "The values with spin–orbit coupling rest on a further run, with no atom moved and the spins started along c. All the others leave it out.", "Moments that are too large can reverse the polarisation's sign, as they do in iron.", "In our tests r²SCAN made most magnetic metals' net moments too large, a few by over half. A weak moment can be several times too large, and even a large one may not be real."], "caution": "Some of these results are doubtful; see the notes after them.", "values": {"magnetic_order": "ferromagnetic", "kind_of_order_is_decided_in_this_method": false, "net_moment_μB_per_formula_unit": 1.46, "magnetisation_T": 0.13, "site_moments_μB": {"V1": 0.23, "V2": 0.34, "V3": 0.11, "Mo": -0.06}, "spin_polarisation_at_fermi_level_percent": -8, "with_spin_orbit": {"sizes_of_spin_moments_μB": {"V": {"from": 0.14, "to": 0.39}}, "net_spin_moment_μB_per_formula_unit": 1.72}, "without_it_on_the_same_k_points": {"sizes_of_spin_moments_μB": {"V": {"from": 0.14, "to": 0.39}}, "net_spin_moment_μB_per_formula_unit": 1.72}, "list_of_orders": [{"order": "parallel spins", "energy_meV_per_magnetic_atom": 0}, {"order": "no moments", "energy_meV_per_magnetic_atom": 0.8}]}, "structure": {"cell": {"a": 9.67, "b": 3.067, "c": 9.181, "beta": 108.41}, "sites": [["Ta", "2a", 0, 0, 0], ["V", "4i", 0.0085, 0, 0.3393], ["V", "4i", 0.3296, 0, 0.1198], ["V", "4i", 0.3373, 0, 0.4429], ["Mo", "4i", 0.3256, 0, 0.7682]], "relaxed_in": "r²SCAN", "starting_structure": "a calculated one from the Alexandria database"}, "ground_state": {"method": "r²SCAN", "program": "dft", "energy_above_hull_meV_per_atom": 57}, "notes_on_the_results": {"notes": ["By their coarse meshes of k-points, the list's energies can be several meV off.", "The polarisation is averaged over about 0.1 eV, and is negative since it favours the minority spin.", "The magnetic order is undecided, since the lowest states are too close to rank with confidence. One of them has no moments, and the values are for another. DFT often gives a metal weak moments that the real one lacks, so this one's may not be real.", "This is the lowest state found from ten collinear starts. The list's distances and energies, per magnetic atom, are from rougher runs with fewer k-points, on the structure relaxed from parallel spins. With the two compared states relaxed and with the full k-points, the best other state lies 0.7 meV per magnetic atom higher. The atoms that count as magnetic here are 2/3 of the V."]}}